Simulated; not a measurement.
{"material": "amorphous Sn₇₅W₁₅In₁₀ oxide", "nominal_atomic_percent": {"In": 3.23, "O": 67.74, "Sn": 24.19, "W": 4.84}, "how_its_cells_were_made": "The learned potential PET-MAD-S 1.6 cooled 6 melts of about 101 atoms (starting temperature 3100 to 3800 K) at 69 to 84 K/ps, with its pressure corrected to DFT's, to 45% of their starting temperature, and then to 300 K in a few ps. VASP, in r²SCAN+rVV10 without spin, then relaxed each glass's atoms and volume at 0 K. Springs kept the hot anions from pairing. So fast a quench leaves more disorder than a real glass has, and the composition may really crystallise or unmix.", "cell": "Number 3 of 6. One cell's values scatter about the glass's.", "atoms_in_the_cell": {"In": 4, "O": 69, "Sn": 24, "W": 5}, "structure": {"method": "A learned potential's quench, last relaxed in r²SCAN+rVV10 by our DFT code.", "cubic_cell_side_angstrom": 10.914, "positions_angstrom": {"In": [[1.46, 0.61, 4.97], [0.85, 9.44, 9.56], [9.61, 3.09, 0.77], [3.67, 0.92, 7.34]], "O": [[1.97, 9.65, 5.92], [8.14, 9.04, 7.63], [10.22, 8.33, 5.24], [0.47, 3.63, 7.35], [1.53, 5.33, 2.7], [7.8, 4.03, 0.28], [0.4, 8.07, 8.0], [2.9, 1.62, 1.67], [6.16, 7.72, 6.33], [2.35, 5.43, 8.68], [9.17, 2.43, 2.82], [2.93, 8.89, 9.54], [4.1, 4.78, 1.96], [9.54, 9.33, 10.12], [0.57, 10.54, 3.35], [9.44, 4.09, 5.11], [8.08, 9.73, 5.11], [8.0, 4.35, 7.56], [7.86, 6.67, 9.75], [9.9, 0.51, 4.99], [7.13, 0.47, 7.36], [2.34, 7.45, 1.54], [5.23, 2.04, 6.5], [6.66, 2.82, 8.97], [2.48, 3.95, 10.84], [10.76, 4.91, 0.54], [4.76, 7.85, 3.58], [7.93, 7.97, 3.22], [4.97, 10.8, 8.81], [5.64, 8.42, 9.08], [2.73, 3.53, 4.03], [6.52, 6.41, 1.93], [3.38, 7.38, 6.35], [7.77, 6.08, 4.97], [8.8, 10.46, 2.16], [5.55, 2.25, 0.97], [10.85, 2.85, 9.83], [4.6, 10.87, 0.28], [0.44, 2.51, 4.75], [4.34, 5.36, 4.51], [3.98, 2.35, 9.08], [1.47, 10.04, 0.71], [1.7, 1.37, 6.96], [9.59, 5.84, 2.65], [4.71, 8.26, 0.78], [5.41, 4.85, 10.5], [4.7, 10.13, 6.27], [5.95, 4.1, 5.75], [3.28, 10.24, 3.33], [9.28, 1.97, 7.08], [6.0, 10.42, 2.79], [9.94, 0.88, 0.31], [1.46, 0.64, 9.55], [10.75, 8.29, 2.39], [5.31, 5.33, 8.12], [5.11, 2.45, 3.46], [7.3, 9.07, 0.6], [0.64, 5.77, 5.87], [0.61, 2.61, 1.67], [0.23, 7.37, 10.52], [2.12, 7.79, 4.12], [3.35, 3.99, 6.48], [3.42, 1.46, 5.17], [10.18, 5.39, 8.86], [7.22, 4.3, 2.98], [10.48, 10.69, 7.98], [7.67, 2.05, 5.08], [9.14, 6.75, 7.14], [7.4, 0.57, 10.44]], "Sn": [[4.61, 0.77, 2.3], [5.98, 4.2, 1.4], [6.15, 9.57, 7.49], [1.13, 7.77, 6.12], [8.94, 10.81, 6.75], [4.93, 6.02, 6.31], [0.87, 4.66, 9.75], [0.17, 1.69, 8.2], [9.67, 9.55, 3.68], [2.36, 3.6, 1.97], [1.73, 9.16, 2.47], [1.12, 1.07, 0.55], [7.12, 2.58, 6.99], [1.55, 3.95, 5.65], [3.33, 6.37, 3.04], [9.61, 7.34, 9.1], [3.72, 8.97, 5.0], [6.2, 8.51, 2.23], [8.18, 7.86, 5.87], [5.59, 1.48, 10.03], [9.83, 4.91, 6.93], [3.88, 4.35, 9.26], [7.15, 4.88, 9.37], [0.34, 6.57, 1.5]], "W": [[4.47, 3.1, 5.05], [4.5, 9.24, 10.22], [8.56, 10.38, 0.35], [7.92, 5.97, 3.18], [9.38, 2.35, 4.55]]}}, "density": {"method": "The volume that VASP's r²SCAN+rVV10 gave after the learned potential's quench.", "known_error": "It was 4% from the measured density (root mean square) in 45 oxide glasses and dense films.", "g_per_cm3": 6.81}, "thermal_conductivity": {"method": "Calculated by the harmonic theory of Allen and Feldman, in r²SCAN+rVV10 without spin, by our plane-wave PAW DFT code. That relaxed the cell's atoms again at its volume, to 0.003 eV/Å, and found its force constants by perturbation theory, at 500 eV and Γ. They were interpolated to 4×4×4 wavevectors, with the long-ranged forces of the Born charges. A mode's diffusivity sums its couplings to the others by the heat flux, and we gave that sum's delta function a Gaussian's standard deviation of 1.1 meV, which is four spacings of the lower half of the modes. The modes have Bose–Einstein statistics, and the structure is frozen at every temperature. Anharmonicity, the long free paths of sound waves, any electrons' heat and a film's interfaces are left out.", "known_error": "It usually reads low, and it failed its check on films. For about 55 bulk oxide glasses at room temperature, it gave a median 0.8 of the measured value, and 0.65 to 1.1 for eight in ten. About a quarter of those were measured as diffusivities, which we multiplied by our own heat capacities. For 19 oxide and nitride films the median was 0.8 too, but that range was 0.5 to 1.6, and it predicted the changes between one laboratory's films no better than assuming none. In–Zn and In–Ga–Zn oxides read 0.45 to 0.75, and no oxide of Hf or Zr could be checked. Other temperatures are nearly unchecked, and the cold values can be much lower still, as Si₃N₄'s was at 100 K.", "at_300_k_w_per_m_k": 0.742, "along_x_y_and_z_at_300_k_w_per_m_k": [0.731, 0.788, 0.705], "by_temperature_w_per_m_k": {"100 K": 0.403, "150 K": 0.534, "200 K": 0.628, "250 K": 0.694, "300 K": 0.742, "400 K": 0.801, "500 K": 0.834, "600 K": 0.854}}, "dielectric_response": {"method": "Perturbation theory in r²SCAN+rVV10 by our DFT code, on a shifted 2×2×2 mesh, with the ions' part from the harmonic modes at Γ. One soft mode can dominate that part in a cell.", "known_error": "These weren't themselves checked against measurements. In 356 oxide cells both constants were a median 2% above those of a method in VASP, whose static constant erred by about 25% against measured oxides. That one was 1.6 to 1.8 times too high for five of nine films with much La or Zr, and only 0.4 to 0.6 of the four highest measured constants, those of Nb₂O₅, SrTa₂O₆, LaLuO₃ and a bismuth borate.", "electronic_dielectric_constant": 4.35, "static_dielectric_constant": 16.6, "mean_born_charges_e": {"In": 3.66, "O": -2.09, "Sn": 4.24, "W": 5.54}}, "run_times": ["r²SCAN+rVV10 relaxation, perturbation theory with a field and Allen–Feldman sums in our DFT code (102 atoms): 618 s on 16 vCPUs (AMD EPYC)."]}